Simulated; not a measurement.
{"series": "Fluorite oxides with 2 Ca on cation sites and 2 anion vacancies, in a cell of 32 formula units, as a (001) film at 0% strain", "what_changes": "the host", "about": "These values are gathered from the members' own records, and the series may have further members that aren't given here. A pair of members is compared in the methods that have both. The methods disagree on it if two put it in opposite orders, each by more than any stated margin, and it's otherwise too close to tell if one is within that margin. Signs are counted likewise. A percentage is null where the mean size is within the margin. Agreement between methods doesn't show that they're right.", "quantities": [{"quantity": "the monoclinic (P2₁/c) phase's energy over that of the polar phase in the film's named orientation, in meV per formula unit"}, {"quantity": "the tetragonal (P4₂/nmc) phase's energy over that of the polar phase in the film's named orientation, in meV per formula unit"}, {"quantity": "the best-oriented polar phase's energy over that of the polar phase in the film's named orientation, in meV per formula unit"}, {"quantity": "the polar phase's gap, in eV", "methods_and_checks": ["DFT, from structures that the learned potential PET-MAD proposed. Each semilocal functional has its own relaxations, and any other method is a single point on those of r²SCAN+rVV10. A film is a bulk cell, strained from its own composition's stress-free polar phase. The gap counts a defect's level. The nearest checks against measurements follow. The HSE06 gap, against a film of Hf0.5Zr0.5O2: 6% too high on 1 value (mark 10%). This met our marks."], "members": [{"member": "Hf0.5Zr0.5O2", "r²SCAN+rVV10": 3.95, "r²SCAN": 4.03, "PBEsol": 3.55, "LDA": 3.52, "HSE06": 5.09}, {"member": "HfO2", "r²SCAN+rVV10": 4.0, "r²SCAN": 4.09, "PBEsol": 3.6, "LDA": 3.55, "HSE06": 5.15}, {"member": "ZrO2", "note": "The polar phase isn't kept in LDA. Its own record lists a doubt. The cell that is listed as the polar phase is strongly distorted, and lies 41% of the way to the tetragonal phase.", "r²SCAN+rVV10": 4.22, "r²SCAN": 4.23, "PBEsol": 3.72, "HSE06": 5.34}], "agreement": {"margin": 0.03, "all methods": {"on_each_member's_sign": {"agree": 3, "disagree": 0}, "on_each_pair's_order": {"disagree": 0, "too_close_to_tell": 1}}, "r²SCAN against r²SCAN+rVV10": {"on_each_member's_sign": {"agree": 3, "disagree": 0}, "on_each_pair's_order": {"agree": 3, "disagree": 0}, "mean_difference": 0.06, "mean_absolute_difference_as_percent_of_the_mean_size": 1.5, "mean_absolute_difference_in_changes_between_members_as_percent_of_their_mean_size": 29.6}, "PBEsol against r²SCAN+rVV10": {"on_each_member's_sign": {"agree": 3, "disagree": 0}, "on_each_pair's_order": {"agree": 3, "disagree": 0}, "mean_difference": -0.433, "mean_absolute_difference_as_percent_of_the_mean_size": 10.7, "mean_absolute_difference_in_changes_between_members_as_percent_of_their_mean_size": 37.0}, "HSE06 against r²SCAN+rVV10": {"on_each_member's_sign": {"agree": 3, "disagree": 0}, "on_each_pair's_order": {"agree": 3, "disagree": 0}, "mean_difference": 1.14, "mean_absolute_difference_as_percent_of_the_mean_size": 28.0, "mean_absolute_difference_in_changes_between_members_as_percent_of_their_mean_size": 11.1}, "LDA against r²SCAN+rVV10": {"on_each_member's_sign": {"disagree": 0}, "on_each_pair's_order": {"agree": 0, "disagree": 0, "too_close_to_tell": 1}, "mean_difference": -0.44, "mean_absolute_difference_as_percent_of_the_mean_size": 11.1, "mean_absolute_difference_in_changes_between_members_as_percent_of_their_mean_size": 40.0}}}, {"quantity": "the barrier to uniform reversal by the tetragonal structure, in meV per formula unit"}, {"quantity": "the barrier to uniform reversal across the cation planes, in meV per formula unit"}, {"quantity": "the barrier on the lowest free path found, in meV per formula unit"}, {"quantity": "the polarisation that reverses by the tetragonal structure, in μC/cm²", "methods_and_checks": ["DFT, from structures that the learned potential PET-MAD proposed. Each semilocal functional has its own relaxations, and any other method is a single point on those of r²SCAN+rVV10. A film is a bulk cell, strained from its own composition's stress-free polar phase. The nearest checks against measurements follow, for r²SCAN+rVV10. The polarisation by the tetragonal route, against spontaneous ones inferred from Y-doped HfO2 films: 12% off on 3 values (mark 20%). This met our marks. That polarisation, against √3 times the remanent one of (111) HfO2 films with Ce, Y or Zr: 2.1 times as large on 5 values (mark 20%); the changes are 46% off; 2 of 2 go the right way. This missed our marks. A remanent value counts only the part of a film that is polar and switches."], "members": [{"member": "Hf0.5Zr0.5O2", "note": "Its own record lists a doubt. In LDA, the reversed state of the route by the tetragonal structure relaxed to a structure nearer to the tetragonal phase.", "r²SCAN+rVV10": 41.8, "r²SCAN": 41.5, "PBEsol": 43.9}, {"member": "HfO2", "r²SCAN+rVV10": 44.5, "r²SCAN": 43.2, "PBEsol": 45.1, "LDA": 47.1}, {"member": "ZrO2", "note": "No value, as the reversed state relaxed to a structure nearer to the tetragonal phase."}], "agreement": {"margin": 0.3, "all methods": {"on_each_member's_sign": {"disagree": 0}, "on_each_pair's_order": {"agree": 1, "disagree": 0}}, "r²SCAN against r²SCAN+rVV10": {"on_each_member's_sign": {"disagree": 0}, "on_each_pair's_order": {"agree": 1, "disagree": 0}, "mean_difference": -0.8, "mean_absolute_difference_as_percent_of_the_mean_size": 1.9, "mean_absolute_difference_in_changes_between_members_as_percent_of_their_mean_size": 37.0}, "PBEsol against r²SCAN+rVV10": {"on_each_member's_sign": {"disagree": 0}, "on_each_pair's_order": {"agree": 1, "disagree": 0}, "mean_difference": 1.35, "mean_absolute_difference_as_percent_of_the_mean_size": 3.1, "mean_absolute_difference_in_changes_between_members_as_percent_of_their_mean_size": 55.6}}}, {"quantity": "the polarisation that reverses across the cation planes, in μC/cm²", "methods_and_checks": ["DFT, from structures that the learned potential PET-MAD proposed. Each semilocal functional has its own relaxations, and any other method is a single point on those of r²SCAN+rVV10. A film is a bulk cell, strained from its own composition's stress-free polar phase. The nearest checks against measurements follow, for r²SCAN+rVV10. The polarisation by the tetragonal route, against spontaneous ones inferred from Y-doped HfO2 films: 12% off on 3 values (mark 20%). This met our marks. That polarisation, against √3 times the remanent one of (111) HfO2 films with Ce, Y or Zr: 2.1 times as large on 5 values (mark 20%); the changes are 46% off; 2 of 2 go the right way. This missed our marks. A remanent value counts only the part of a film that is polar and switches."], "members": [{"member": "Hf0.5Zr0.5O2", "r²SCAN+rVV10": 64.1, "r²SCAN": 65.0, "PBEsol": 63.9, "LDA": 64.3}, {"member": "HfO2", "r²SCAN+rVV10": 64.7, "r²SCAN": 65.6, "PBEsol": 64.5, "LDA": 64.4}, {"member": "ZrO2", "note": "The polar phase isn't kept in LDA. Its own record lists a doubt. The cell that is listed as the polar phase is strongly distorted, and lies 41% of the way to the tetragonal phase.", "r²SCAN": 76.9, "PBEsol": 77.6}]}]}